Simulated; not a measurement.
{"formula": "CoZr6Cl15", "space_group": "Im-3m", "property": "electric field gradients and quadrupole couplings", "method": {"name": "r²SCAN", "program": "dft", "known_error": "In our tests on 74 crystals, 83 quadrupole couplings of various elements lay typically 10% from the measured ones, and within 25% four times in five, though small ones can be far off."}, "notes": ["The gradients are for atoms at rest. Vzz is the tensor's principal value of largest size. A coupling is the size of eQVzz/h, for the isotope's tabulated quadrupole moment Q (Stone, IAEA, INDC(NDS)-0833, 2021). A site's number counts its element's sites in the structure's order.", "The remaining notes are on the crystal's structure and ground state.", "The gap of a halide in r²SCAN is typically 25 to 35% too narrow, by our tests."], "values": {"sites": {"Co": {"Vzz_1e21_V_per_m2": 0.0}, "Zr": {"Vzz_1e21_V_per_m2": -5.42, "asymmetry": 0.0, "isotope": "91Zr", "quadrupole_coupling_size_MHz": 23.1, "highest_NQR_line_MHz": 6.92}, "Cl1": {"Vzz_1e21_V_per_m2": 11.4, "asymmetry": 0.0, "Vzz_axis": "along ⟨100⟩ (towards a neighbouring Zr)", "isotope": "35Cl", "quadrupole_coupling_size_MHz": 22.5, "highest_NQR_line_MHz": 11.3}, "Cl2": {"Vzz_1e21_V_per_m2": -5.14, "asymmetry": 0.32, "Vzz_axis": "along ⟨100⟩", "isotope": "35Cl", "quadrupole_coupling_size_MHz": 10.2, "highest_NQR_line_MHz": 5.17}}}, "structure": {"cell": {"a": 10.266}, "sites": [["Co", "2a", 0, 0, 0], ["Zr", "12e", 0.2392, 0, 0], ["Cl", "6b", 0, 0.5, 0.5], ["Cl", "24h", 0, 0.2476, 0.2476]], "relaxed_in": "r²SCAN", "starting_structure": "a calculated one from the Materials Project"}, "ground_state": {"method": "r²SCAN", "program": "dft", "energy_above_hull_meV_per_atom": 0, "magnetic_order": "none"}, "notes_on_the_results": {"notes": ["By Löwdin's projections, Cl1's p orbital along the axis of Vzz holds 1.73 electrons, and the two across it 1.91 each on average; Cl2's p orbital along the axis of Vzz holds 1.85 electrons, and the two across it 1.76 each on average. These counts move charge from anions to cations, so they compare only between sites with like neighbours, and to about 0.03 electron. In our tests an imbalance of under 0.2 electron followed the gradient poorly."]}, "run_times": {"this_property": ["r²SCAN single point with electric field gradients (22 atoms, 5×5×5 k-mesh): 11 s on 4 vCPUs (AMD EPYC).", "r²SCAN single point (22 atoms, 5×5×5 k-mesh): 24 s on 4 vCPUs (AMD EPYC).", "Together these used 2.3 vCPU-minutes."]}}